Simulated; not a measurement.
{"formula": "MnFe14Si", "space_group": "Cmmm", "property": "magnetocrystalline anisotropy and orbital moments", "method": {"name": "r²SCAN with spin–orbit coupling, in the projected form, by second variation, summed by tetrahedra, without the spins' canting", "program": "dft", "known_error": "On 20 ferromagnetic metals in our tests, given their measured structures and orders, it had the measured easy direction for 16 and the anisotropy constant within a factor of two for 10, but another order can reverse its sign. r²SCAN has no unique form for spins that can tilt. On 60 random magnets with small cells, in the DFT code but with smearing, older PAW data and coarser k-meshes, the spin–orbit part in its multicollinear form, which we trust less, differed from the projected form's by a median of 21%, and had the other sign for 6."}, "notes": ["These values belong to the calculated collinear order, which may well not be the real one, and another order would have others.", "The anisotropy field is 2K/M, the magnetic hardness is √(K/μ₀M²), and the bound on the energy product is for a coercivity as large as that field.", "The anisotropy is for 0 K, and includes the dipolar energy. We haven't tested the orbital moments against measurements.", "An element's sites are numbered as they come in the structure.", "The remaining notes are on the crystal's structure and ground state.", "r²SCAN puts the magnetic metals Cr, Fe and Co too low in energy beside many of their compounds, so one that has been made can seem unstable, most of all where that element is among its competing phases.", "r²SCAN can give a metal moments that are too large, or that the real one lacks, and can choose the wrong order."], "structure": {"cell": {"a": 5.75, "b": 8.072, "c": 8.079}, "sites": [["Mn", "2a", 0, 0, 0], ["Fe", "2c", 0.5, 0, 0.5], ["Fe", "2d", 0, 0, 0.5], ["Fe", "4e", 0.25, 0.25, 0], ["Fe", "4f", 0.25, 0.25, 0.5], ["Fe", "8n", 0, 0.2502, 0.2464], ["Fe", "8o", 0.2511, 0, 0.254], ["Si", "2b", 0.5, 0, 0]], "relaxed_in": "r²SCAN", "starting_structure": "a calculated one from the Alexandria database"}, "values": {"anisotropy_constant_MJ_per_m3": 0.19, "anisotropy_energy_meV_per_magnetic_atom": 0.015, "easy_axis": "c", "hard_axis": "a", "direction_is_clear_of_the_k_point_error": true, "anisotropy_field_T": 0.2, "magnetic_hardness_parameter": 0.21, "bound_on_the_energy_product_kJ_per_m3": 355, "spin_magnetisation_T": 2.4, "orbital_moments_μB": {"spins along c": {"Mn": 0.005, "Fe1": 0.045, "Fe2": 0.046, "Fe3": 0.044, "Fe4": 0.047, "Fe5": 0.046, "Fe6": 0.049}, "spins along b": {"Mn": 0.002, "Fe1": 0.046, "Fe2": 0.048, "Fe3": 0.049, "Fe4": 0.044, "Fe5": 0.045, "Fe6": 0.048}}}, "ground_state": {"method": "r²SCAN", "program": "dft", "energy_above_hull_meV_per_atom": 37, "magnetic_order": "ferromagnetic"}, "notes_on_the_results": {"notes": ["Spin–orbit coupling is added to the collinear state by second variation. In r²SCAN the spin moments within atomic spheres are Mn 2.94, Fe1 2.74, Fe2 2.71, Fe3 2.46, Fe4 2.83, Fe5 2.75, Fe6 2.70, Si −0.15 μB. The magnetic atoms are taken to be those of Mn, Fe1, Fe2, Fe3, Fe4, Fe5 and Fe6.", "The easiest direction is c. Spins along b cost 0.0151 meV per magnetic atom more, and along a, the hardest, 0.0339. The barrier between the first two is K = 0.194 MJ/m³, to within about 0.037 from the k-points and how they are summed.", "In meV per magnetic atom, the energy along b less that along c is made of +0.0110 from spin–orbit coupling in second variation with smearing, +0.0058 from removing the smearing and −0.0016 from the dipolar fields between the atoms (without a sample's shape). Half the change in each element's spin–orbit energy is Mn +0.0013, Fe +0.0093, Si +0.0001. That splits what two elements cause together equally between them, and would add up to the first part if second order were exact. The shares leave out what removing the smearing adds, so they are at best a rough guide to which element causes the anisotropy.", "Orbital moments are means over a site's atoms, projected on orthogonalised (Löwdin) atomic orbitals, in second variation, and positive where parallel to the atom's spin.", "The dipolar part is summed over the spin density of the run without spin–orbit coupling. It leaves out each atom's field on itself, taking an atom to be all the points that lie nearest to it. With touching spheres as the atoms, it would be −0.0015 meV per magnetic atom, in place of −0.0016.", "In its projected form, r²SCAN sees the spin density only along the direction that is being tested, so a tilt of the spins away from that direction has no exchange field. Symmetry lets the spins cant when they lie along some of these directions. The projected form leaves out the energy of that canting, which can exceed the whole anisotropy, and reverse its sign.", "The finest k-mesh has 2,048 points. The directions' energies are summed on it by tetrahedra, which have no smearing but converge more slowly with the k-mesh. The density, the spin and orbital moments and the elements' shares have a Gaussian smearing of 0.1 eV. The PAW data and the cutoff, of 561 eV, are the defaults of the DFT code."]}, "run_times": {"this_property": ["r²SCAN single point (16 atoms, 256 k-points, spin-polarised): 81 s on 8 vCPUs (Intel Xeon).", "NumPy and SciPy, dipolar sum over the spin density: 12 s on 8 vCPUs (Intel Xeon).", "r²SCAN single point with force-theorem magnetic anisotropy, continued from the converged state (16 atoms, 256 k-points, 2,048-point k-mesh for the non-self-consistent bands, spin-polarised): 20 min on 8 vCPUs (Intel Xeon).", "Together these used 2.9 vCPU-hours."]}}